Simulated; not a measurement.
{"formula": "Ba2Ho(BO3)2Cl", "space_group": "P2_1/m", "property": "point defect", "of": {"defect": "Ba vacancy", "site": ["Ba", "2e", 0.3433, 0.25, 0.5757]}, "method": {"name": "r²SCAN supercell at one k-point, searched from several starting structures in PBEsol, corrected for its size, and set against HSE06's band edges", "program": "VASP 6.6.1, with our DFT code for the band edges and the permittivity, and pydefect 0.10.1 for the correction"}, "notes": ["Only the nearest neighbours are listed, so longer bonds may be left out.", "The remaining notes are on the crystal's structure and ground state.", "Ho is calculated as trivalent, with its 4f electrons held in the core, so their moment and levels are left out. Its PAW file is pslibrary's, regenerated with an added f projector that was set by agreement with VASP.", "The gap in r²SCAN is usually too narrow, but the 4f levels that are left out, above all Pr's and Tb's, can really lie inside a wide gap, and make the real one narrower still."], "caution": "Some of these results are doubtful; see the notes after them.", "structure": {"cell": {"a": 6.412, "b": 5.297, "c": 11.283, "beta": 96.17}, "sites": [["Ba", "2e", 0.0915, 0.25, 0.205], ["Ba", "2e", 0.3433, 0.25, 0.5757], ["Ho", "2e", 0.3484, 0.25, 0.9138], ["B", "2e", 0.6232, 0.25, 0.2733], ["B", "2e", 0.7898, 0.25, 0.9278], ["O", "2e", 0.4761, 0.25, 0.3531], ["O", "2e", 0.9938, 0.25, 0.9075], ["O", "4f", 0.2921, 0.5272, 0.764], ["O", "4f", 0.3255, 0.5303, 0.0649], ["Cl", "2e", 0.8513, 0.25, 0.5869]], "relaxed_in": "r²SCAN", "starting_structure": "a measured one from the Crystallography Open Database"}, "values": {"stable_charges": null, "transition_levels": null, "formation_energy_with_fermi_level_at_valence_band_top_eV": null, "formation_energy_with_fermi_level_in_mid_gap_eV": null}, "ground_state": {"method": "r²SCAN", "program": "our DFT code", "energy_above_hull_meV_per_atom": 0, "magnetic_order_without_4f_moments": "none"}, "notes_on_the_results": {"notes": ["Charges from +2 to −2 were calculated, in a supercell of 96 atoms whose images lie 12.4 Å apart. There, at one mean-value k-point, away from Γ, VASP relaxed 37 defect structures with PBEsol, and then, with r²SCAN, the best at each charge that the defect held. A relaxation stops, often at its first step in the second functional, once it is predicted to gain under 4 meV more in the first or 8 meV in the second, and that gain is counted. One that runs out of steps may have up to 50 meV left. The size correction (after Kumagai and Oba) uses a static permittivity of 9.4 to 12.7 by axis. Of two sites it is on the one that is lowest at a charge of −2, by 0.54 eV in PBEsol. Its other charges were started only there, and on another site its levels may differ.", "The band edges are HSE06's, by our DFT code, 5.8 eV apart. Aligned by the mean electrostatic potential, HSE06's valence-band top lies 0.81 eV below r²SCAN's, and its conduction-band bottom 0.29 eV above r²SCAN's, whose gap is 4.72 eV with the supercell's settings. The 4f electrons of Ho are held in the core, so any band edge, level or trapping that they would bring is left out. Unless it is said below, a deep level stays put while those edges move, so its depth changes by that edge's shift.", "The defect's levels aren't settled, since at a charge of 0 a run didn't finish or didn't settle.", "The study goes on without counting those runs of the defect, so none of the numbers below is settled. As the Fermi level rises through the gap, the defect's charge goes from +1 to 0, then −1, then −2. (+1/0) isn't settled: at a charge of 0, a state that holds its hole may be missing. The charge of +1 may not be stable at all, since the state at a charge of 0 may lie lower. (0/−1) isn't settled: at a charge of 0, a state that holds its hole may be missing. (−1/−2) lies 1.80 eV above the valence-band top and 4.01 eV below the conduction-band bottom: its hole traps itself on a single O (one with 1 B and 3 Ba neighbours). That comes from the closed shell's own orbital, counted from the band edge, which avoids the self-interaction that spreads such a carrier. This level moves with that edge, so HSE06's shift is no part of its depth.", "At a charge of −2, its 5 nearest O (at first 2.63 to 2.97 Å away) move about 0.15 Å outwards, its 2 nearest B (at first 3.14 Å away) move about 0.1 Å outwards, and its nearest Cl (at first 3.17 Å away) moves about 0.1 Å outwards. At a charge of +1, with one unpaired electron and 68% of the atoms' spin on four O, one Cl atom nearby moves 2.3 Å towards the site, and then has 1 O at 1.71 Å. At a charge of −1 the defect has the trapped hole. 68% of its orbital is on one O, with 26% in all on two more O nearby. The first O's bond to B, of 1.37 Å, hardly changes, and its 3 bonds to Ba, of 2.69 to 2.81 Å, lengthen by between 0.11 and 0.48 Å. The O moves 0.31 Å relative to those neighbours.", "Formation energy, not settled: −0.17 eV with the Fermi level in mid-gap (3.42 eV at the valence-band top and −5.98 eV at the conduction-band bottom), under the conditions of growth that favour the defect most, with a chemical potential, counted from the element at 0 K, of −5.73 eV for Ba, in equilibrium with O₂ gas at 1000 K and 1 bar, solid BaCl₂ from the Materials Project, solid HoBO₃ from the Materials Project and solid Ba₂B₅O₉Cl from the Materials Project. Under the conditions that favour it least, it costs 4.11 eV more. Where the energy is below zero, the defect would form until it had moved the Fermi level.", "At a charge of −1 the defect can capture an electron from the conduction-band bottom, which frees 4.01 eV. Its luminescence isn't settled, since its levels aren't, so these numbers are only for information. The atoms then move, by 5.1 amu^½ Å in mass-weighted distance, and give 1.26 eV to phonons, so the emission peaks at 2.75 eV. Of that relaxation, 0.40 eV is the correction for the cell's size, mostly for the ions' polarisation beyond it. The motion and its forces are only those within the cell. By the forces that set off that motion, the phonons' mean energy is 71 meV, and so the Huang–Rhys factor is 18. That makes the band 0.70 eV wide at half its height in the cold, and 0.75 eV at 300 K. The two states' parabolas cross 1.5 eV up, which is the classical barrier to capture without light. Any error in HSE06's gap passes into these energies.", "At a charge of +2, +1 and 0 at least one starting structure didn't settle, or rearranged the whole cell, and is left out. At a charge of 0 or above, the vacancy's holes can bond the anions around it in many ways. So further starting structures brought those anions together, or moved one towards the empty site. The most promising new structures, if any, were also relaxed in r²SCAN, and count where it finds them clearly lower. A still lower one isn't ruled out.", "These further numbers aren't settled. By r²SCAN's own states, at +2, +1, 0, −1 and −2, without the trapped one, the metastable (0/−1) lies 0.13 eV above the valence-band top, and (+1/−1) lies 0.41 eV above the valence-band top."], "on_the_method": {"known_error": "This sort of defect wasn't checked systematically, but donors' levels deeper than 0.1 eV were 0.4 eV from measured ones on average, and anion vacancies' 0.6 eV; formation energies were 0.5 eV off for Schottky and Frenkel pairs, nearly all in halides, and a like calculation of neutral oxygen vacancies was 0.8 eV off."}}, "run_times": {"this_property": ["Our DFT code, r²SCAN single point (24 atoms, 24 k-points): 29 s on 4 vCPUs (Intel Xeon).", "Our DFT code, HSE06 single point with band energies (24 atoms, 18 k-points, bands at 1 k-point): 70 s on 16 vCPUs (AMD EPYC).", "Our DFT code, r²SCAN single point with band energies (24 atoms, 64 k-points, bands at 4 k-points): 10 s on 16 vCPUs (AMD EPYC).", "Our DFT code, r²SCAN DFPT Γ-point phonons, permittivity and Born charges with their ground state (24 atoms, 24 k-points): 9.2 min on 16 vCPUs (AMD EPYC).", "pydefect, finite-size charge corrections, 24 runs: 2 to 5 s each on 4 vCPUs, summing to 68 s.", "Its runs, timed or not, include those on the perfect crystal, and any on an element, but not those behind its hull of competing phases."]}}